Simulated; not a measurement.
{"formula": "NaCu3TiSe4", "space_group": "P-43m", "property": "orbital make-up of the electronic states", "method": {"name": "r²SCAN, with Löwdin's projections of the states", "program": "our DFT code", "known_error": "In our tests on 61 crystals, our DFT code and VASP agreed within 0.05 eV on a centre and 1 point on a share nine times in ten, but another choice of orbitals often changes a share by 10 to 60% of itself, and typically moves a centre by 0.1 eV, or by 0.3 for an early metal's d and 0.7 for a metal's p."}, "notes": ["Our DFT code projects the states on free atoms' orbitals, made orthogonal by Löwdin's method, and our own script averages over energy, so counts and shares are approximate.", "A shell's centre is the mean energy of the middle 80% of its filled states, over all its element's atoms, and its marks are the means around their 10% and 90% points. Its count includes its share of the bonds, so a formally empty shell has one too.", "Energies are from the valence-band top, and states are counted down to −12 eV, or −17 for Ti 3d and Se 4p. A shell may have gaps between its marks, so its centre is a mean and needn't be a level. Weight in a distant band can pull a mark far out, and the centre too.", "The shares of the highest filled and the lowest empty state are means over any states that are degenerate with them. Those within 0.3 eV can differ, since a flatter band nearby can outweigh that state.", "The rest of the states lies in shells that aren't named, such as most elements' outer s, or in no orbital, as between the atoms. Most metals' empty p shells aren't projected on, so their neighbours' counts and shares take in part of that weight.", "These states are calculated without spin–orbit coupling, which would split Se 4p.", "The remaining notes are on the crystal's structure and ground state.", "r²SCAN puts Cu's and Ag's filled d levels too high, so such a compound's gap is typically 0.6 to 1.1 eV too narrow, and can close."], "structure": {"cell": {"a": 5.859}, "sites": [["Na", "1a", 0, 0, 0], ["Cu", "3c", 0, 0.5, 0.5], ["Ti", "1b", 0.5, 0.5, 0.5], ["Se", "4e", 0.2661, 0.2661, 0.2661]], "relaxed_in": "r²SCAN", "starting_structure": "a calculated one from the Materials Project"}, "values": {"filled_shells": {"Cu 3d": {"electrons_per_atom": 9.8, "centre_eV": -1.88, "lower_mark_eV": -3.5, "upper_mark_eV": -0.9}, "Ti 3d": {"electrons_per_atom": 2.9, "centre_eV": -2.68, "lower_mark_eV": null, "upper_mark_eV": -0.8}, "Se 4p": {"electrons_per_atom": 4.8, "centre_eV": -3.35, "lower_mark_eV": -4.9, "upper_mark_eV": -0.8}}, "shares_within_0.3_eV_of_the_valence_band_top_percent": {"Se 4p": 51, "Cu 3d": 45, "Ti 3d": 1, "the rest": 3}, "shares_within_0.3_eV_of_the_conduction_band_bottom_percent": {"Ti 3d": 65, "Se 4p": 15, "Cu 3d": 6, "the rest": 15}, "shares_of_the_highest_filled_state_percent": {"Se 4p": 54, "Cu 3d": 44, "the rest": 2}, "shares_of_the_lowest_empty_state_percent": {"Ti 3d": 66, "Se 4p": 13, "Cu 3d": 7, "the rest": 15}}, "ground_state": {"method": "r²SCAN", "program": "our DFT code", "energy_above_hull_meV_per_atom": 0, "magnetic_order": "none"}, "notes_on_the_results": {"notes": ["Part of Ti 3d lies far down, among the s bands, which pull its lower mark down to −6.7 eV, so that isn't given as a value."]}, "run_times": {"this_property": ["Our DFT code, r²SCAN single point with density of states (9 atoms, 5×5×5 k-mesh, 10×10×10 k-mesh for the density of states): 16 s on 16 vCPUs (Intel Xeon)."]}}